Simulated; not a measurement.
{"material": "amorphous SiO₂/largely crystalline HfO₂ with an oxide layer of Ga, at 3.6×10¹⁴ cations/cm²", "family": "thinner and thicker dipole layers between amorphous silica and largely crystalline hafnia", "design": {"dopant": "Ga", "codopant": null, "share": 50, "cations": 4}, "added_cations_1e14_per_cm2": {"Ga": 3.63}, "method": "Learned potentials made this structure. NEP89 quenched the two films, and PET-MAD relaxed them, and then, with every mass set to 25 u, melted the middle of the stack at 5000 K, held it at 3200 K for 4.5 ps, cooled it to 1400 K in 9 ps and then to 100 K, and relaxed it. r²SCAN at 500 eV (PAW, Γ point, dipole correction) then relaxed it for up to 12 steps, towards 0.12 eV/Å. Atoms tagged 0 stayed where the potentials put them, and those tagged 2 moved as one body. The undoped stacks' and crystalline oxides' values were calculated beforehand in the DFT code, with the same PAW files. A threshold shift is the vacuum step of a blank, which is the same stack with a layer of HfO₂, less this stack's. The blank's layer has as many cations as this one. What HSE06 adds to the blank is taken from a blank with eight. No cell was tested for whether bonds still join the silica to the hafnia.", "check_against_measurements": "At this dose the method failed its check. With La, Al and Y, mean shifts from the blank were 0.165 V off, where predicting no shift gives 0.166, though the three came out in the measured order. From the stack with no layer, which wasn't the check's zero, they were 0.05 V off. The measured values were interpolated or scaled from other doses, and the other elements and quantities are unchecked at this one. No measured shift was compared for Ga.", "limits": "There is no silicon channel, gate metal or fixed charge, and the layer was put at the interface by hand. The potentials have no explicit long-range electrostatics. PET-MAD's energies favour large dipoles more than r²SCAN's do, so it probably exaggerates differences between layers. The slab's free faces can set its gap. The melt's height is fixed by an assumed volume for each oxide, which the added thickness mostly repeats.", "note": "This is one small glass. Its step scatters from glass to glass by 0.6 to 1.2 V, depending on the layer, so only the mean of many is a prediction. A state's shares are as the DFT code divides it among the atoms, and another division would give other shares.", "zero_of_the_shifts": "The blank only adds HfO₂ to HfO₂, which should shift nothing, yet its vacuum step lies 0.21 ± 0.05 V from that of the stack with no layer, for an unknown cause. So the zero of these shifts is unsure by about that much, and those from the blank were mostly more negative than the measured ones.", "threshold_shift_of_all_cells_V": {"mean": 0.1, "standard_error": 0.074, "cells": 126, "mean_from_the_stack_with_no_layer": 0.311}, "r2SCAN": {"vacuum_step_hafnia_less_silica_eV": -2.11, "slab_gap_eV": 3.888, "highest_filled_state_shares": {"Si": 0.03, "O": 0.96, "Hf": 0.0, "Ga": 0.01}, "lowest_empty_state_shares": {"Si": 0.0, "O": 0.39, "Hf": 0.61, "Ga": 0.0}, "threshold_shift_V": 0.776, "largest_force_left_eV_per_angstrom": 0.087, "dopants": {"Ga": {"effective_coordination_number": 4.13, "oxygen_bond_angstrom": 1.883, "share_of_its_oxygens_on_Si": 0.5, "share_of_its_oxygens_on_Hf": 0.56}}, "Si_O_Si_bridges": 40, "oxygens_on_one_Si": 16, "O_O_bonds": 0}, "structure_from_the_learned_potentials": {"cell_angstrom": [10.5, 10.5, 28.0], "elements": "Si O O Si Si O O O O Si O O O Si O Si O Si O O O O Si O Si Si Si Si O O Si O O O Si Si Si Si O O O O Si O O O Si O O O O O O O O Si O O O O O O O O O Si O Si O Si O Si O O O Hf O O Hf O Hf Hf Hf O O Hf Hf O Hf O O O Hf O Hf O O O O O Hf Hf O O Hf O Hf O O O O O O Hf Hf O O Hf O O O O O Hf O Hf O O O Hf O Hf O O O Hf Hf O O Hf O O O O Ga O Ga O Ga O O O Ga O", "tags": "0111101011101010110111000111001100110100100001010011111111011110001000012122112121212112222112111121222122111121111221221211222222122112121121211111111111", "positions_angstrom": [[6.169, 8.598, 8.691], [9.123, 10.374, 12.5], [9.805, 2.953, 10.177], [9.723, 9.882, 11.091], [7.798, 3.761, 12.647], [3.147, 6.063, 6.932], [0.866, 9.795, 11.298], [7.966, 6.501, 6.188], [5.085, 8.264, 9.882], [5.823, 9.767, 13.698], [7.296, 2.52, 11.77], [3.481, 0.656, 8.351], [6.867, 5.054, 12.378], [1.668, 5.991, 7.622], [5.757, 9.39, 12.141], [1.436, 3.488, 6.323], [2.118, 6.877, 15.193], [3.889, 2.293, 15.645], [7.749, 8.847, 8.882], [0.633, 1.564, 14.262], [5.176, 0.942, 10.368], [1.362, 7.179, 11.749], [9.06, 3.06, 6.668], [9.16, 4.525, 7.313], [2.323, 1.757, 8.539], [10.496, 3.778, 11.388], [6.104, 5.798, 11.164], [1.661, 6.066, 10.613], [2.502, 4.258, 5.31], [5.231, 5.897, 5.532], [8.432, 7.574, 9.662], [9.337, 4.149, 12.419], [0.892, 1.212, 9.061], [1.892, 6.64, 9.102], [4.718, 8.356, 11.441], [1.591, 2.758, 13.81], [6.396, 6.218, 6.676], [1.617, 8.698, 12.224], [6.425, 4.864, 7.613], [9.197, 1.808, 7.702], [7.022, 0.465, 17.025], [5.918, 7.503, 7.531], [6.14, 3.351, 7.036], [2.119, 2.193, 6.987], [5.834, 2.175, 8.105], [3.057, 2.978, 9.48], [3.899, 4.96, 5.959], [8.989, 7.397, 14.819], [10.445, 3.09, 5.728], [4.702, 3.563, 6.287], [7.123, 9.129, 14.407], [3.239, 8.826, 11.977], [2.9, 5.151, 11.042], [1.227, 3.08, 12.219], [5.085, 6.843, 11.958], [3.848, 3.898, 10.628], [5.247, 4.748, 10.24], [9.241, 0.402, 9.937], [7.493, 2.953, 6.153], [4.081, 0.925, 16.566], [7.262, 6.618, 10.314], [0.372, 5.128, 10.61], [1.5, 4.139, 14.656], [9.209, 6.753, 8.52], [0.376, 6.528, 6.701], [5.028, 0.92, 8.77], [9.337, 8.314, 10.768], [9.854, 1.72, 9.184], [5.696, 10.062, 8.27], [9.309, 6.097, 7.071], [1.32, 4.409, 7.682], [7.486, 7.764, 15.225], [7.326, 10.138, 20.873], [7.456, 3.041, 16.889], [2.072, 2.402, 22.638], [5.576, 3.774, 21.163], [6.155, 6.807, 15.194], [8.946, 0.456, 15.35], [3.828, 6.357, 22.266], [2.131, 8.586, 19.074], [2.076, 3.772, 21.165], [4.121, 7.348, 15.289], [9.075, 9.024, 21.166], [5.332, 0.983, 18.864], [5.579, 5.212, 22.689], [7.292, 2.045, 18.589], [0.455, 7.514, 18.462], [7.325, 7.612, 20.681], [0.328, 6.359, 22.266], [0.323, 7.611, 20.681], [9.076, 7.653, 22.639], [5.366, 2.993, 15.591], [5.309, 10.041, 17.503], [5.578, 10.462, 22.688], [1.872, 5.026, 16.386], [4.077, 8.372, 16.985], [4.059, 5.604, 16.442], [8.955, 3.49, 19.049], [2.073, 7.652, 22.641], [9.219, 1.038, 18.329], [2.075, 9.023, 21.167], [7.328, 6.358, 22.265], [3.821, 7.611, 20.682], [5.979, 0.91, 13.76], [0.326, 1.109, 22.263], [0.326, 10.136, 20.875], [0.376, 2.339, 18.601], [5.647, 8.758, 19.027], [1.869, 1.032, 18.403], [0.132, 8.824, 16.777], [0.322, 2.36, 20.679], [5.579, 6.217, 18.526], [0.128, 6.225, 16.684], [8.976, 9.928, 17.165], [7.445, 7.187, 18.606], [9.076, 10.462, 22.689], [3.82, 2.36, 20.68], [5.86, 4.647, 17.084], [0.328, 4.888, 20.876], [2.077, 10.461, 22.69], [2.092, 3.477, 19.145], [5.573, 2.403, 22.634], [2.098, 6.167, 18.275], [3.742, 7.228, 18.644], [2.079, 5.21, 22.69], [3.826, 1.109, 22.264], [9.073, 2.403, 22.635], [3.826, 4.887, 20.876], [5.574, 7.653, 22.637], [9.076, 3.774, 21.163], [7.792, 3.333, 14.212], [7.327, 1.11, 22.262], [3.825, 10.136, 20.876], [7.642, 5.578, 17.213], [3.099, 3.196, 16.788], [5.576, 9.024, 21.165], [3.493, 2.092, 18.558], [7.322, 2.363, 20.678], [5.637, 3.52, 18.766], [7.244, 1.837, 15.237], [9.077, 5.212, 22.689], [9.014, 8.808, 18.955], [7.327, 4.889, 20.873], [0.882, 8.946, 13.756], [9.339, 4.884, 17.659], [4.56, 9.146, 14.496], [0.312, 7.614, 15.252], [3.105, 2.185, 14.25], [5.632, 1.859, 11.82], [4.254, 3.036, 11.925], [9.297, 6.299, 18.921], [7.499, 8.359, 16.842], [10.174, 0.103, 13.929], [0.272, 3.759, 17.176]]}, "structure_after_r2SCAN": {"cell_angstrom": [10.5, 10.5, 28.0], "elements": "Si O O Si Si O O O O Si O O O Si O Si O Si O O O O Si O Si Si Si Si O O Si O O O Si Si Si Si O O O O Si O O O Si O O O O O O O O Si O O O O O O O O O Si O Si O Si O Si O O O Hf O O Hf O Hf Hf Hf O O Hf Hf O Hf O O O Hf O Hf O O O O O Hf Hf O O Hf O Hf O O O O O O Hf Hf O O Hf O O O O O Hf O Hf O O O Hf O Hf O O O Hf Hf O O Hf O O O O Ga O Ga O Ga O O O Ga O", "tags": "0111101011101010110111000111001100110100100001010011111111011110001000012122112121212112222112111121222122111121111221221211222222122112121121211111111111", "positions_angstrom": [[6.169, 8.598, 8.691], [9.144, 10.362, 12.456], [9.744, 2.982, 10.121], [9.731, 9.864, 11.047], [7.832, 3.764, 12.601], [3.147, 6.063, 6.932], [0.88, 9.775, 11.232], [7.966, 6.501, 6.188], [5.048, 8.215, 9.836], [5.92, 9.706, 13.581], [7.328, 2.529, 11.718], [3.481, 0.656, 8.351], [6.879, 5.046, 12.352], [1.668, 5.991, 7.622], [5.798, 9.33, 12.035], [1.436, 3.488, 6.323], [2.144, 6.783, 14.99], [3.912, 2.178, 15.43], [7.749, 8.847, 8.882], [0.656, 1.538, 14.153], [5.166, 0.926, 10.366], [1.372, 7.16, 11.727], [9.06, 3.06, 6.668], [9.16, 4.525, 7.313], [2.323, 1.757, 8.539], [10.491, 3.764, 11.316], [6.102, 5.79, 11.146], [1.668, 6.047, 10.595], [2.502, 4.258, 5.31], [5.231, 5.897, 5.532], [8.424, 7.569, 9.652], [9.376, 4.151, 12.39], [0.892, 1.212, 9.061], [1.892, 6.64, 9.102], [4.714, 8.32, 11.392], [1.638, 2.671, 13.619], [6.396, 6.218, 6.676], [1.629, 8.684, 12.158], [6.425, 4.864, 7.613], [9.197, 1.808, 7.702], [7.017, 0.295, 16.813], [5.918, 7.503, 7.531], [6.14, 3.351, 7.036], [2.119, 2.193, 6.987], [5.834, 2.175, 8.105], [3.067, 2.984, 9.463], [3.899, 4.96, 5.959], [9.03, 7.248, 14.584], [10.445, 3.09, 5.728], [4.702, 3.563, 6.287], [7.246, 9.056, 14.225], [3.256, 8.814, 11.958], [2.898, 5.134, 11.051], [1.227, 2.976, 12.044], [5.069, 6.82, 11.962], [3.857, 3.903, 10.602], [5.24, 4.772, 10.202], [9.241, 0.397, 9.917], [7.493, 2.953, 6.153], [4.077, 0.814, 16.348], [7.248, 6.626, 10.31], [0.374, 5.123, 10.569], [1.588, 4.072, 14.418], [9.209, 6.753, 8.52], [0.376, 6.528, 6.701], [5.028, 0.92, 8.77], [9.341, 8.296, 10.756], [9.854, 1.72, 9.184], [5.696, 10.062, 8.27], [9.309, 6.097, 7.071], [1.32, 4.409, 7.682], [7.535, 7.638, 14.994], [7.315, 9.966, 20.633], [7.457, 2.884, 16.731], [2.062, 2.231, 22.398], [5.566, 3.602, 20.923], [6.194, 6.714, 14.933], [9.015, 0.403, 15.241], [3.817, 6.186, 22.026], [2.126, 8.426, 18.838], [2.065, 3.601, 20.925], [4.163, 7.212, 15.027], [9.065, 8.852, 20.926], [5.299, 0.785, 18.621], [5.568, 5.04, 22.449], [7.25, 1.842, 18.384], [0.462, 7.354, 18.232], [7.314, 7.44, 20.442], [0.317, 6.187, 22.026], [0.312, 7.439, 20.441], [9.065, 7.482, 22.399], [5.387, 2.872, 15.392], [5.28, 9.872, 17.217], [5.567, 10.291, 22.448], [1.902, 4.91, 16.167], [4.068, 8.194, 16.754], [4.088, 5.489, 16.189], [8.96, 3.35, 18.822], [2.062, 7.481, 22.401], [9.194, 0.882, 18.16], [2.064, 8.851, 20.927], [7.317, 6.187, 22.025], [3.81, 7.439, 20.442], [6.043, 0.85, 13.623], [0.316, 0.938, 22.023], [0.315, 9.965, 20.635], [0.365, 2.193, 18.362], [5.644, 8.6, 18.773], [1.849, 0.89, 18.14], [0.117, 8.68, 16.577], [0.312, 2.189, 20.439], [5.58, 6.046, 18.304], [0.148, 6.086, 16.458], [8.969, 9.779, 16.987], [7.438, 7.023, 18.373], [9.065, 10.29, 22.449], [3.809, 2.189, 20.44], [5.86, 4.484, 16.874], [0.317, 4.716, 20.636], [2.066, 10.29, 22.45], [2.08, 3.318, 18.904], [5.563, 2.232, 22.394], [2.108, 6.011, 18.059], [3.754, 7.07, 18.404], [2.068, 5.039, 22.451], [3.816, 0.938, 22.024], [9.063, 2.232, 22.395], [3.816, 4.716, 20.636], [5.563, 7.482, 22.397], [9.066, 3.603, 20.923], [7.835, 3.322, 14.161], [7.316, 0.939, 22.022], [3.815, 9.965, 20.636], [7.635, 5.418, 16.975], [3.115, 3.086, 16.564], [5.565, 8.853, 20.925], [3.483, 1.934, 18.316], [7.311, 2.191, 20.439], [5.609, 3.344, 18.552], [7.333, 1.736, 15.068], [9.067, 5.041, 22.449], [8.994, 8.652, 18.747], [7.316, 4.718, 20.633], [0.911, 8.919, 13.681], [9.332, 4.724, 17.418], [4.707, 9.114, 14.474], [0.333, 7.485, 15.05], [3.134, 2.047, 14.037], [5.663, 1.866, 11.781], [4.304, 3.062, 11.896], [9.294, 6.145, 18.679], [7.531, 8.193, 16.617], [10.246, 0.047, 13.85], [0.277, 3.622, 16.934]]}, "run_times": ["melt and quench of 2 cells with the learned potential PET-MAD, 64 runs (154 atoms): 1,950 to 4,652 s each on 4 vCPUs (AMD EPYC, Intel Xeon).", "r²SCAN relaxation, 128 runs (154 atoms): 86 to 663 s each on 16 vCPUs (AMD EPYC, Intel Xeon).", "HSE06 single point, 4 runs (154 atoms): 330 to 685 s each on 16 vCPUs (AMD EPYC, Intel Xeon)."]}